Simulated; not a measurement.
{"formula": "RuIrO4", "space_group": "Cmmm", "property": "magnetic ground state among collinear orders", "method": {"name": "r²SCAN", "program": "dft", "known_error": "On oxides and halides that come out as metals without a U in our tests, it told rightly whether a magnet has a net moment or is an antiferromagnet in 25 of 44, and gave moments to 32 of 38 that have no magnetic order. Its competing phases and elements may have used one too. Put on one zero, their energies agreed within 0.13 meV per atom in nine of ten, but about one magnetic run in fifty ended in another state."}, "notes": ["The moments are spins alone, and a site's is that within a sphere whose radius is about 0.4 of its atom's shortest bond. That holds only a third to three quarters of a 4d or 5d ion's spin.", "The values with spin–orbit coupling rest on a further run, with no atom moved and the spins started along c. All the others leave it out.", "Without a U, r²SCAN can turn an insulating oxide or halide with moments into a metal.", "The magnetic orders were compared without spin–orbit coupling, which is strong on Ru, and can change which is lowest.", "r²SCAN can give a metal moments that are too large, or that the real one lacks, and can choose the wrong order."], "caution": "Some of these results are doubtful; see the notes after them.", "values": {"magnetic_order": "antiferromagnetic", "kind_of_order_is_decided_in_this_method": true, "net_moment_μB_per_formula_unit": 0.0, "site_moments_μB": {"Ru": [0.5, -0.5]}, "with_spin_orbit": {"sizes_of_spin_moments_μB": {"Ru": 0.52}}, "without_it_on_the_same_k_points": {"sizes_of_spin_moments_μB": {"Ru": 0.49}}, "list_of_orders": [{"order": "the ground state's order (spins opposed in all of the Ru–Ru pairs at 3.14 Å and half at 4.48 Å)", "energy_meV_per_magnetic_atom": -14.9}, {"order": "spins opposed in all of the Ru–Ru pairs at 3.14 Å and all at 4.48 Å (0.3 μB on Ru)", "energy_meV_per_magnetic_atom": -1.0}, {"order": "weak moments (0.1 μB on Ru)", "energy_meV_per_magnetic_atom": 0}, {"order": "spins opposed in all of the Ru–Ru pairs at 3.14 Å and none at 4.48 Å (0.3 μB on Ru)", "energy_meV_per_magnetic_atom": 2.1}]}, "structure": {"cell": {"a": 6.348, "b": 6.344, "c": 3.137}, "sites": [["Ru", "2a", 0, 0, 0], ["Ir", "2c", 0.5, 0, 0.5], ["O", "4h", 0.1919, 0, 0.5], ["O", "4i", 0, 0.307, 0]], "relaxed_in": "r²SCAN", "starting_structure": "a calculated one from the Open Quantum Materials Database"}, "ground_state": {"method": "r²SCAN", "program": "dft", "energy_above_hull_meV_per_atom": 0}, "notes_on_the_results": {"notes": ["By their coarse meshes of k-points, the list's energies can be several meV off.", "Spins are opposed in all of the Ru–Ru pairs at 3.14 Å and in half at 4.49 Å. The spins form alternating (111) layers, 2.6 Å apart.", "This is the lowest state found from nine collinear starts. The list's distances and energies, per Ru, are from rougher runs with fewer k-points, on the structure relaxed from parallel spins. With the two compared states relaxed and with the full k-points, this state lies 16.5 meV per Ru below parallel spins. The list leaves out the state without moments, which lies at +2.5."]}}